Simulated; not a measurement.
{"formula": "KMo3S3", "space_group": "P6_3/m", "property": "plasma frequency and Fermi velocity", "method": {"name": "r²SCAN+rVV10", "program": "The DFT code and BoltzTraP2 26.3.1", "known_error": "In our tests on 28 metals, its plasma frequencies missed the measured ones by 13% in the median and were mostly too high, most of all in the magnets Fe and FeSn, at 1.7 and 2.6 times the measured."}, "caution": "Some of these results are doubtful; see the notes after them.", "structure": {"cell": {"a": 8.71, "c": 4.409}, "sites": [["K", "2c", "1/3", "2/3", 0.25], ["Mo", "6h", 0.1559, -0.0327, 0.25], ["S", "6h", -0.0643, 0.6418, 0.25]], "relaxed_in": "r²SCAN+rVV10", "starting_structure": "a calculated one from the Materials Project"}, "values": {"plasma_frequency_eV": null, "rms_fermi_velocity_1e5_m_per_s": null, "resistivity_times_mean_free_path_1e-16_ohm_m2": null}, "ground_state": {"method": "r²SCAN+rVV10", "program": "dft", "energy_above_hull_meV_per_atom": 0, "magnetic_order": "none"}, "notes_on_the_results": {"notes": ["The sums over the Fermi surface are at 300 K, without spin–orbit coupling. The plasma frequency is Drude's, unscreened. All electrons are taken to have one mean free path λ, which isn't calculated. Correlations that make electrons heavier are left out. The figures below failed a check, so they are only a guide, and aren't given as values.", "The plasma frequency is 0.03 eV in the ab plane and 1.80 along c, with a root mean square of 1.04. The root-mean-square velocity is 5.51 × 10⁵ m/s. On their own k-mesh, these sums have 0.028 states per eV and atom at the Fermi level.", "The resistivity times λ is 24000 × 10⁻¹⁶ Ω m² in the ab plane and 104 along c, with a harmonic mean of 309. A product of over 999 isn't given as a value, since it is only rough, and the k-mesh's noise can make it far too low.", "With under 0.02 states per eV and atom at the Fermi level the sums are unsure, since the k-meshes may miss or misjudge such small pockets of carriers.", "These figures aren't settled: between the two densest k-meshes that were used, the lowest, the middle and the highest plasma frequency differ by 0.00, 0.00 and 0.46 eV, and their root mean square by 25%.", "A plasma frequency under 0.2 eV may be mostly the k-mesh's noise.", "These figures fail our check of the slopes at some points, where the interpolated ones are about 41% too shallow.", "The remaining notes are on the crystal's structure and ground state.", "The crystal's relaxation moved far from the starting structure.", "The ground state's bands, in r²SCAN+rVV10, touch or overlap only slightly, and that functional can close a real gap."]}, "run_times": {"this_property": ["r²SCAN+rVV10 single point with band energies, 24 runs (14 atoms, 112 k-points): from 9 s (bands at 36 k-points) to 58 s (bands at 1,381 k-points) on 16 vCPUs (AMD EPYC), summing to 14 min.", "BoltzTraP2, band interpolation and Boltzmann transport, 5 runs (14 atoms, 3 bands): from 2 s (36 irreducible k-points) to 14 s (1,554 irreducible k-points) on 4 vCPUs (AMD EPYC), summing to 25 s.", "BoltzTraP2, band interpolation and Boltzmann transport, 2 runs (14 atoms, 3 bands): 1.8 min (4,380 irreducible k-points) and 15 min (12,432 irreducible k-points) on 32 vCPUs.", "Together these used 13 vCPU-hours."]}}